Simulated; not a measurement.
{"formula": "BiCd2O2(AsO4)", "space_group": "Cmc2_1", "property": "band gap", "method": {"name": "HSE06, without phonons or spin–orbit coupling, but for the values that name the coupling", "program": "dft", "known_error": "In our tests on 31 oxides and halides of Zn, Cd, Ga, In, Ge, Sn or Sb, HSE06's gap was nearly always narrower than the measured one, by 0.55 eV on average."}, "notes": ["The change that spin–orbit coupling makes to the gap is from HSE06 made self-consistent with it.", "Coordinates of k are in the reciprocal axes of the conventional cell."], "values": {"band_gap_eV": 3.7, "gap_type": "indirect", "valence_top_at": "zone-boundary point k = (0.5, 0.5, 0)", "conduction_bottom_at": "Γ", "least_direct_gap_eV": 3.75, "least_direct_gap_at": "Γ", "band_gap_with_spin_orbit_eV": 3.7, "least_direct_gap_with_spin_orbit_eV": 3.74}, "structure": {"cell": {"a": 8.658, "b": 11.981, "c": 5.462}, "sites": [["Bi", "4a", 0, 0.0943, 0], ["Cd", "8b", 0.1961, 0.3961, 0.0049], ["As", "4a", 0, 0.3172, 0.5444], ["O", "4a", 0, 0.3212, 0.2327], ["O", "4a", 0, 0.444, 0.6856], ["O", "8b", 0.1544, 0.0021, 0.2596], ["O", "8b", 0.1609, 0.2537, 0.6526]], "relaxed_in": "r²SCAN", "starting_structure": "a calculated one from the Materials Project"}, "ground_state": {"method": "r²SCAN", "program": "dft", "energy_above_hull_meV_per_atom": 0, "band_gap_eV": 2.83, "band_gap_with_spin_orbit_eV": 2.86, "magnetic_order": "none"}, "run_times": {"this_property": ["HSE06 single point with band energies, 2 runs (20 atoms): 52 s (3×3×3 k-mesh, bands at 1 k-point) and 77 s (45 k-points, bands at 4 k-points) on 16 vCPUs (AMD EPYC).", "HSE06+SOC single point with band energies (20 atoms, 3×3×3 k-mesh, bands at 1 k-point): 7.0 min on 16 vCPUs (AMD EPYC).", "Together these used 2.4 vCPU-hours."]}}